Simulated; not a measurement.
{"formula": "CH2N6O2", "space_group": "P-1", "property": "spin–orbit splittings at the band edges", "method": {"name": "r²SCAN with spin–orbit coupling", "program": "dft", "known_error": "In our tests on 11 semiconductors with no atom heavier than tellurium, r²SCAN's split-off energies were typically 5% under the measured ones (in Carrier and Wei, arXiv:cond-mat/0403409), while its gaps are usually too narrow, and its spin splittings have had only one test against measurement (Sakano et al., arXiv:1205.3005)."}, "notes": ["The bands, and so the gap, were made self-consistent with spin–orbit coupling, with no atom moved.", "The crystal has an inversion, which with time reversal keeps every level twofold, so no band's spins are split.", "Coordinates of k are in the reciprocal axes of the conventional cell.", "The remaining notes are on the crystal's structure and ground state.", "In a crystal of molecules, the gap in r²SCAN+rVV10 was typically 35 to 45% narrower than by G₀W₀ in our tests."], "values": {"r²SCAN_gap_without_the_coupling_eV": 3.52, "r²SCAN_gap_with_the_coupling_eV": 3.52, "valence_top_at": "near k = (0.25, 0.42, −0.17)", "conduction_bottom_at": "Γ", "valence_spin_splitting_meV": 0, "valence_spin_splitting_coefficient_α_eV_Å": 0, "conduction_spin_splitting_meV": 0, "conduction_spin_splitting_coefficient_α_eV_Å": 0}, "structure": {"cell": {"a": 7.058, "b": 7.686, "c": 9.678, "alpha": 74.1, "beta": 69.17, "gamma": 81.3}, "sites": [["C", "2i", 0.0523, 0.4912, 0.2242], ["C", "2i", 0.2973, -0.002, 0.7493], ["H", "2i", 0.1329, 0.8271, 0.9372], ["H", "2i", 0.2037, 0.6516, 0.2792], ["H", "2i", 0.3492, 0.537, 0.1367], ["H", "2i", 0.361, 0.8926, 0.9425], ["O", "2i", 0.1522, 0.2418, 0.9628], ["O", "2i", 0.2609, 0.7893, 0.3829], ["O", "2i", 0.3653, 0.3719, 0.0111], ["O", "2i", 0.3988, 0.9612, 0.1589], ["N", "2i", 0.0281, 0.3807, 0.147], ["N", "2i", 0.1217, 0.4662, 0.6632], ["N", "2i", 0.145, 0.0016, 0.689], ["N", "2i", 0.1732, 0.096, 0.5577], ["N", "2i", 0.1741, 0.1738, 0.4411], ["N", "2i", 0.19, 0.3317, 0.0373], ["N", "2i", 0.2133, 0.5691, 0.2097], ["N", "2i", 0.2803, 0.5196, 0.6613], ["N", "2i", 0.2666, 0.8899, 0.8853], ["N", "2i", 0.4005, 0.8853, 0.2888], ["N", "2i", 0.4344, 0.5574, 0.6473], ["N", "2i", 0.4507, 0.1033, 0.6587]], "relaxed_in": "r²SCAN+rVV10", "starting_structure": "a measured one from the Crystallography Open Database"}, "ground_state": {"method": "r²SCAN+rVV10", "program": "dft", "energy_above_hull_meV_per_atom": 598, "magnetic_order": "none"}, "notes_on_the_results": {"notes": ["Without the coupling, neither edge is a threefold level that lies clear of the other bands, so no split-off energy is given.", "The remaining notes are on the crystal's structure and ground state.", "Its volume ends 7% smaller than in the measured structure from which it began. The calculation leaves out thermal and zero-point expansion."]}, "run_times": {"this_property": ["r²SCAN single point, 2 runs (44 atoms): 8 s (24 k-points) and 17 s (96 k-points) on 16 vCPUs (AMD EPYC).", "r²SCAN single point with band energies, 2 runs (44 atoms, 24 k-points): 12 s (bands at 30 k-points) and 23 s (bands at 107 k-points) on 16 vCPUs (AMD EPYC).", "r²SCAN+SOC single point with band energies (44 atoms, 24 k-points, with a search for the band edges over many further k-points): 24 s on 16 vCPUs (AMD EPYC).", "Together these used 22 vCPU-minutes."]}}